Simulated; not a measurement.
{"formula": "Sr4ZnSn", "space_group": "P-1", "property": "Bader charges", "method": {"name": "r²SCAN, with Bader's analysis of the density", "program": "our DFT code", "known_error": "In our tests on over 100 crystals, our DFT code's and VASP's mean charges of an element differed by 0.01 e in the median, and by about 0.3 e at most, in perchlorates, where our DFT code's match a calculation with all the electrons."}, "notes": ["Sites are numbered by element in the order of the structure's list, and are given only where an element's atoms differ by 0.05 e or more.", "A Bader charge is not an oxidation state: in a salt it's usually smaller, and in an alloy it also counts how the atoms share the space.", "Our own script averages the atoms' charges, and gives any maximum of the density on a bond between two like atoms of a non-metal or metalloid to those atoms.", "Electrons between the atoms, as in an electride, count as an atom's unless the density has a maximum there.", "The values leave out spin–orbit coupling.", "The remaining notes are on the crystal's structure and ground state.", "r²SCAN can give a metal moments that are too large, or that the real one lacks, and can choose the wrong order."], "caution": "The crystal's structure or ground state is in some doubt; see the notes after the results.", "structure": {"cell": {"a": 7.126, "b": 8.844, "c": 8.97, "alpha": 113.37, "beta": 99.78, "gamma": 104.52}, "sites": [["Sr", "2i", 0.0315, 0.3593, 0.2641], ["Sr", "2i", 0.2004, 0.8734, 0.3254], ["Sr", "2i", 0.3674, 0.1479, 0.9488], ["Sr", "2i", 0.4004, 0.4044, 0.6794], ["Zn", "2i", 0.1749, 0.4897, 0.9922], ["Sn", "2i", 0.4086, 0.7751, 0.6428]], "relaxed_in": "r²SCAN", "starting_structure": "a calculated one from the Alexandria database"}, "values": {"mean_charges_e": {"Sr": 1.12, "Zn": -1.83, "Sn": -2.64}, "charges_of_unlike_sites_e": {"Sr1": 1.19, "Sr2": 1.21, "Sr3": 1.04, "Sr4": 1.04}, "mean_basin_volumes_Å3": {"Sr": 29.6, "Zn": 50.1, "Sn": 70.8}}, "ground_state": {"method": "r²SCAN", "program": "our DFT code", "energy_above_hull_meV_per_atom": 65, "magnetic_order": "antiferromagnetic"}, "notes_on_the_results": {"notes": ["The remaining notes are on the crystal's structure and ground state.", "The crystal's relaxation began in space group C2/c with 12 atoms in the primitive cell, and didn't keep that symmetry.", "Against the structure on which the magnetic orders were first compared, the lowest one's relaxation strains the crystal by up to 5.8% and shifts atoms by up to 0.51 Å."]}, "run_times": {"this_property": ["Our DFT code, r²SCAN single point with Bader charges (24 atoms, 128 k-points, spin-polarised): 2.5 min on 16 vCPUs (Intel Xeon)."]}}